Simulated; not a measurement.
{"title": "H₂O(g) + Cl* → OH* + HCl(g), at a surface Al atom on otherwise H-covered AlN(0001)", "sort": "exchange with a surface group", "process": "epitaxy on AlN from the vapour, or its doping, pretreatment or contamination", "equation": "H₂O(g) + Cl* → OH* + HCl(g)", "surface": "H-covered AlN(0001): the face that ends in Al. Three top atoms in four bear H, except at the reacting site. The site is two neighbouring top atoms (Al and Al), of which the first bears Cl and the second H. The step takes place at the first of those two atoms. In the equation, * marks a group on the surface.", "molecules": ["water"], "series": [{"series": "exchange with a surface group, as the reaction changes (crystal: AlN; face: (0001); cover of the other sites: H; other atom's group: H; at a surface Al atom, with one top atom in four uncovered)", "what_changes": "the reaction", "here": "H₂O(g) + Cl* → OH* + HCl(g)"}, {"series": "exchange with a surface group, as the crystal changes (reaction: H₂O(g) + Cl* → OH* + HCl(g); face: (0001); cover of the other sites: H; other atom's group: H)", "what_changes": "the crystal", "here": "AlN, at a surface Al atom, with one top atom in four uncovered"}], "method": {"slab": "The slab has 8 atomic layers, and was built at the bulk's r²SCAN+rVV10 lattice constants. Its lowest two layers are held, as is the underside's ending of H on three dangling bonds in four and BF₃ on the fourth. The top's reconstruction and cover were chosen, and weren't tested against others. For this record DFT relaxed all but the 45 held atoms of the slab's 126 (Al₄₈B₃N₄₈H₁₇ClF₉), in a periodic cell of 10.75 by 10.75 Å at 120° (1.00 nm²) that is 27.5 Å high. Any DFT that went into making the slab beforehand, as for its lattice constants, was done in our DFT code, another plane-wave PAW code.", "dft": "Plane-wave PAW DFT in VASP 6.6.1, with a cutoff of 500 eV, a 2×2 mesh of k-points shifted from Γ by 0.5 and 0.5 of a step, Gaussian smearing of 0.02 eV and a dipole correction. Each gas is one molecule in a box, at the same cutoff. The PAW datasets are VASP's Al, B_GW, Cl_h, F_GW_new, H_GW, N_GW_new and O_GW_new, whose projectors are applied in real space on slabs. Structures were converged on r²SCAN+rVV10's own forces, to 0.03 eV/Å unless a doubt says otherwise, by our optimiser, in which a learned potential only chooses the next point. Each energy is then a single point from a fresh start, with its total moment held at a whole number. Where a closed shell on a slab had orbitals that polarise easily, or a narrow gap, a start with opposed moments was tried too, and a triplet if that won, if the gap was narrow or, in r²SCAN+rVV10, if one atom had filled and empty levels close together. A molecule with a small gap was tried at other total moments. Other methods began from r²SCAN+rVV10's moments, and on a slab kept an open shell's total. The lowest state is given, and that search can miss a lower one. The values in HSE06-D3(BJ), rev-vdW-DF2 and RPBE are such single points on r²SCAN+rVV10's structures, and not those methods' own minima or saddles. RPBE has no dispersion term, so can put a state that dispersion binds, as it does a large adsorbed molecule, far too high. Short launches in RPBE start each run, seed its spins, and print the charges of r²SCAN+rVV10's orbitals, which they then hold still. Their energies and forces, of which VASP can warn, aren't used.", "search": "Paths were searched with the potential PET-MAD (PET-MAD-S 1.6, learned from r²SCAN without spin), with D3(BJ) added. From 1 choice of reacting atoms it relaxed 240 poses with the bonds half made, tried to climb from 15 of them to saddles, and drove the bonds from 78 other starts, and found 3 paths, repeats included. One of the lowest paths was then tried in DFT. A path, or another reaction altogether, may exist.", "zero_point_terms": "They are harmonic, from the vibrations of 8 atoms at and around the reacting bonds, with all the others held. Each is for r²SCAN+rVV10's own states, and needn't suit a method whose value is between others. DFT's are from central differences of 0.03 Å, which soften the turning of an X–H, so that a free H₂'s or HF's reads up to about 200i cm⁻¹. "}, "known_errors": ["This sort of step hasn't been checked against measurements. Where 17 of our saddles' energies from the gas were set against experiments, mostly for small molecules on silicon and metals, r²SCAN+rVV10 was off by 0.38 eV on average (70% of their mean size), and too low in 16. On the same structures the error was 0.30 eV (55%) in rev-vdW-DF2, 0.28 eV (51%) in RPBE. These checks, and any counts of repeated searches, are from calculations in our DFT code, another code. On our DFT code's structures for 81 cases, VASP's barriers and energies differed from that code's by a mean 0.016 eV in r²SCAN+rVV10 (1.4% of their mean size), by 0.009 eV or less in HSE06-D3(BJ) and RPBE (under 1%), and by 0.031 eV in rev-vdW-DF2 (3%). In the 38 quickest of 64 cases that were repeated whole, r²SCAN+rVV10's values differed by a median 0.013 eV (1%). But three of those searches ended with another path or site, and had values up to fourfold, or 1.5 eV, apart.", "In 94 random steps of this kind, a second search with two to four times the tries found a path more than 0.1 eV lower, or one with no barrier, in 6, where barriers averaged 1.0 eV. Six slower ones hadn't ended, and neither search can find a mechanism that wasn't among its routes.", "In our DFT code, a finer k-mesh moved barriers and reaction energies by under 0.01 eV on average (under 1%), and by 0.17 eV at most.", "Energies are electronic ones, extrapolated to no smearing, with no zero-point, thermal or entropy terms and no spin–orbit coupling. They hold for this slab and coverage, and the slab's size wasn't varied for this case."], "reacting_bonds": {"where_the_product's_search_began": "the molecule's H atom bonds to the surface group's Cl atom, and the rest of the molecule stays on the surface", "bonds_to_form": ["H128–Cl126"], "bonds_to_break": ["O127–H128"], "pairs_that_the_search_drew_together": ["O127–Al6"], "bonds_free_to_break_or_stay": ["Al6–Cl126"]}, "outcome": "No path for this step was found, so the barrier is unknown. One search ended thus: “It reacted in another way first.” The product is the lowest that a separate search with the potential found, relaxed by DFT.", "values": [{"quantity": "barrier", "definition": "No path was found.", "eV": null}, {"quantity": "adsorption energy", "definition": "The energy of the adsorbed complex less that of the reactants apart. It's negative where the gas binds, before it reacts. Only places near the reacting sites were searched.", "eV": {"r²SCAN+rVV10": -2.37, "HSE06-D3(BJ)": -2.25, "rev-vdW-DF2": -2.14, "RPBE": -1.58}, "agreement": "The slab's 3 methods with dispersion agree on the sign, and span 0.23 eV, or 10% of r²SCAN+rVV10's value. RPBE, without dispersion, has the same sign as r²SCAN+rVV10.", "zero_point_term_to_add_eV": {"r²SCAN+rVV10": 0.11}}, {"quantity": "reaction energy", "definition": "The energy of the products apart less that of the reactants apart. It's negative where the step releases energy.", "eV": {"r²SCAN+rVV10": -0.17, "HSE06-D3(BJ)": 0.01, "rev-vdW-DF2": -0.14, "RPBE": -0.09}, "agreement": "The slab's 3 methods with dispersion lie on both sides of zero, and span 0.18 eV, or 106% of r²SCAN+rVV10's value. RPBE, without dispersion, has the same sign as r²SCAN+rVV10.", "zero_point_term_to_add_eV": {"r²SCAN+rVV10": -0.03}}], "notes": ["HSE06-D3(BJ)'s exact exchange is on VASP's coarser grid (PRECFOCK = Fast). "], "states": {"about": "All of these are r²SCAN+rVV10's, unless a key names another method. An atom's number is its place in the cell, and a bonded neighbour is any atom within about 1.3 times the sum of the covalent radii, which at a saddle can be a mere contact. Energies count from the surface before the step, with any arriving gas far away. Stiff vibrations are the harmonic ones above 1300 cm⁻¹, of the atoms around the reacting bonds alone. A slab's gap and edges are those of the whole thin slab at its k-points, surface states and underside included, so they aren't the material's own. Those points omit Γ, so they can overstate even the slab's gap, and serve only to compare states. Where a molecule has no bound empty level, its LUMO is a state of its box. The dipole is the whole cell's, and is positive where its positive end is on top. Bader's charges are from VASP's smooth valence density, in basins that critic2 found, and in tests lay up to 0.23 e from those of our DFT code (about 6% of Si's, and 10% of H's). ", "in_order": [{"state": "the surface before the step", "is": "a minimum", "lengths_Å": {"Al6–Cl126": 2.11}, "bonded_neighbours_Å": {"Al6": "N17 1.89, N16 1.91, N20 1.91, Cl126 2.11", "Cl126": "Al6 2.11"}, "bader_charges_e": {"Al6": 2.4, "Cl126": -0.8}, "gap_eV": {"r²SCAN+rVV10": 3.87, "HSE06-D3(BJ)": 4.68}, "band_edges_from_the_vacuum_eV": {"r²SCAN+rVV10": {"highest_filled": -8.12, "lowest_empty": -4.25}, "HSE06-D3(BJ)": {"highest_filled": -8.64, "lowest_empty": -3.96}}, "dipole_e_Å": -0.42}, {"state": "the arriving gas", "is": "a molecule of H₂O", "lengths_Å": {"O127–H128": 0.96}, "stiff_vibrations_per_cm": [1631, 3777, 3881], "bonded_neighbours_Å": {"O127": "H129 0.96, H128 0.96", "H128": "O127 0.96"}, "bader_charges_e": {"O127": -1.24, "H128": 0.61}, "homo_lumo_gap_eV": {"r²SCAN+rVV10": 7.2, "HSE06-D3(BJ)": 7.96}}, {"state": "the adsorbed complex", "is": "a minimum off the path, the lowest that was found with the gas whole, which may lie at another site", "energy_eV": -2.37, "lengths_Å": {"O127–H128": 0.99, "O127–Al1": 1.86, "H129–Al1": 2.43}, "stiff_vibrations_per_cm": [1592, 3334, 3425], "bonded_neighbours_Å": {"Al1": "O127 1.86, N23 1.86, N13 1.87, N16 1.88", "O127": "H129 0.98, H128 0.99, Al1 1.86", "H128": "O127 0.99", "H129": "O127 0.98"}, "bader_charges_e": {"Al1": 2.42, "O127": -1.42, "H128": 0.69, "H129": 0.68, "sum over the atoms from the gas": -0.04}, "gap_eV": {"r²SCAN+rVV10": 4.14, "HSE06-D3(BJ)": 4.96}, "dipole_e_Å": -0.05, "other_bonds_since_the_reactants": "Al1–O127 formed"}, {"state": "the surface after the step", "is": "a minimum", "lengths_Å": {"O127–Al6": 1.91}, "stiff_vibrations_per_cm": [3627], "bonded_neighbours_Å": {"Al6": "N16 1.86, N17 1.87, N20 1.94, O127 1.91", "O127": "H129 0.97, Al6 1.91, Al1 1.93"}, "bader_charges_e": {"Al6": 2.42, "O127": -1.52}, "gap_eV": {"r²SCAN+rVV10": 4.17, "HSE06-D3(BJ)": 4.98}, "band_edges_from_the_vacuum_eV": {"r²SCAN+rVV10": {"highest_filled": -7.7, "lowest_empty": -3.53}, "HSE06-D3(BJ)": {"highest_filled": -8.22, "lowest_empty": -3.24}}, "dipole_e_Å": -0.03, "other_bonds_since_the_reactants": "Al1–O127 formed"}, {"state": "the leaving gas", "is": "a molecule of HCl", "lengths_Å": {"H128–Cl126": 1.28}, "stiff_vibrations_per_cm": [2978], "bonded_neighbours_Å": {"Cl126": "H128 1.28", "H128": "Cl126 1.28"}, "bader_charges_e": {"Cl126": -0.3, "H128": 0.3}, "homo_lumo_gap_eV": {"r²SCAN+rVV10": 7.8, "HSE06-D3(BJ)": 8.31}}]}, "structures": {"about": "Positions in Å of the reacting groups and the atoms that hold them, with the vacuum along +z. The slab is periodic in its plane, so two bonded atoms may be printed a cell apart. The minima and saddles are r²SCAN+rVV10's.", "the surface before the step": "Al1 3.59 0.00 15.76; Al6 3.57 3.11 16.12; N16 4.49 1.57 15.47; N17 1.79 3.11 15.48; N20 4.49 4.65 15.47; Cl126 3.59 3.11 18.23", "the surface after the step": "Al1 3.56 0.18 16.04; Al6 3.55 2.91 16.04; N16 4.58 1.56 15.30; N17 1.78 3.09 15.45; N20 4.43 4.57 15.56; O127 3.31 1.55 17.36; H129 2.60 1.55 18.03"}, "run_times": ["relaxations with the learned potential PET-MAD and D3(BJ) (126 atoms): 32 s on 8 vCPUs (Intel Xeon).", "search for the step's paths with the learned potential PET-MAD and D3(BJ), 2 runs (129 atoms): 7,285 to 14,131 s each on 16 vCPUs (AMD EPYC).", "r²SCAN+rVV10 relaxation in VASP, with the learned potential PET-MAD choosing the steps, 10 runs (126 to 129 atoms): 356 to 835 s each on 32 vCPUs (AMD EPYC, Intel Xeon).", "r²SCAN+rVV10 single point in VASP, after a rough start in RPBE, 10 runs (126 to 129 atoms): 321 to 596 s each on 32 vCPUs (AMD EPYC, Intel Xeon).", "r²SCAN+rVV10 relaxation of a molecule in VASP, with the learned potential PET-MAD choosing the steps, 2 runs (2 to 3 atoms): 69 to 133 s each on 8 vCPUs (AMD EPYC, Intel Xeon).", "r²SCAN+rVV10 single point of a molecule in VASP, after a rough start in RPBE, 2 runs (2 to 3 atoms): 79 to 155 s each on 8 vCPUs (AMD EPYC).", "r²SCAN+rVV10 search for saddles and their ends in VASP, with the learned potential PET-MAD choosing the steps, 2 runs (129 atoms): 42,876 to 46,260 s each on 32 vCPUs (AMD EPYC).", "search for the lowest product with the learned potential PET-MAD and D3(BJ) (129 atoms): 235 s on 16 vCPUs (Intel Xeon).", "rev-vdW-DF2 single point of a molecule in VASP, after a rough start in RPBE, 2 runs (2 to 3 atoms): 37 to 42 s each on 8 vCPUs (AMD EPYC).", "RPBE single point of a molecule in VASP, after a rough start in RPBE, 2 runs (2 to 3 atoms): 18 to 24 s each on 8 vCPUs (AMD EPYC).", "HSE06-D3(BJ) single point of a molecule in VASP, after a rough start in RPBE, 2 runs (2 to 3 atoms): 25 to 37 s each on 8 vCPUs (AMD EPYC).", "rev-vdW-DF2 single point in VASP, after a rough start in RPBE, 6 runs (126 to 129 atoms): 150 to 505 s each on 16 vCPUs (AMD EPYC, Intel Xeon).", "RPBE single point in VASP, after a rough start in RPBE, 6 runs (126 to 129 atoms): 256 to 339 s each on 16 vCPUs (AMD EPYC, Intel Xeon).", "HSE06-D3(BJ) single point in VASP, after a rough start in RPBE, 6 runs (126 to 129 atoms): 1,209 to 2,397 s each on 32 vCPUs (AMD EPYC, Intel Xeon).", "r²SCAN+rVV10 force constants by finite differences in VASP, 6 runs (126 to 129 atoms): 3,626 to 9,079 s each on 32 vCPUs (AMD EPYC, Intel Xeon).", "r²SCAN+rVV10 force constants by finite differences in VASP, 2 runs (2 to 3 atoms): 273 to 594 s each on 8 vCPUs (AMD EPYC)."]}